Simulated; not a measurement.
{"formula": "SnSe", "space_group": "Pnma", "property": "the gap and the moments in a hybrid functional", "method": {"name": "a hybrid functional, starting from the crystal as relaxed in r²SCAN+rVV10", "program": "dft", "settings": {"hybrid": "r2SCAN0"}, "run_in": "r²SCAN0", "as_run": ["The DFT code calculated the crystal as relaxed in r²SCAN+rVV10, with no atom moved, in r²SCAN0, which has 25% exact exchange at every range, with the rest of exchange and correlation from r²SCAN."], "in_general": "Bands and any moments are made self-consistent in the hybrid from the ground state's magnetic order, with atoms held and without spin–orbit coupling. The less a crystal screens, the more exact exchange it needs. In our tests against 125 nonmagnetic solids' measured gaps, HSE06 was mostly nearer where PBE0 gave under 5 eV, which averaged 0.5 too wide. PBE0 was nearer above. Beyond 6.5 eV both fell short. The DFT code gives the levels and the moments, and our own scripts find the band edges among them."}, "notes": ["The DFT code calculated the crystal as relaxed in r²SCAN+rVV10, with no atom moved, in r²SCAN0, which has 25% exact exchange at every range, with the rest of exchange and correlation from r²SCAN."], "values": {"band_gap_by_r²SCAN0_in_eV": 1.81}, "structure": {"cell": {"a": 11.528, "b": 4.121, "c": 4.576}, "sites": [["Sn", "4c", 0.1179, 0.25, 0.1161], ["Se", "4c", 0.3536, 0.25, 0.0145]], "relaxed_in": "r²SCAN+rVV10", "starting_structure": "a calculated one from the Materials Project"}, "notes_on_the_results": {"notes": ["Band gap (r²SCAN0): 1.81 eV, indirect, from a point near k = (0, 0, 0.33) to a point near k = (0, 0.33, 0). The least direct gap is 2.10 eV, at a point near k = (0, 0.32, 0). r²SCAN+rVV10's own gap is 0.87 eV, and its least direct gap is 1.13 eV. Here k is in the reciprocal axes of the conventional cell."]}, "run_times": {"this_calculation": ["r²SCAN0 single point with band energies (8 atoms, 72 k-points, bands at 7 k-points): 6.0 min on 16 vCPUs (Intel Xeon)."]}}